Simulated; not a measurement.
{"formula": "MnTi5(PO4)6", "space_group": "P1", "property": "Bader charges", "method": {"name": "r²SCAN+U (U = 1.7 eV on Mn and 1.4 eV on Ti), with Bader's analysis of the density", "program": "our DFT code", "known_error": "In our tests on over 100 crystals, our DFT code's and VASP's mean charges of an element differed by 0.01 e in the median, and by about 0.3 e at most, in perchlorates, where our DFT code's match a calculation with all the electrons."}, "notes": ["Sites are numbered by element in the order of the structure's list, and are given only where an element's atoms differ by 0.05 e or more.", "A Bader charge is not an oxidation state: in a salt it's usually smaller, and in an alloy it also counts how the atoms share the space.", "Our own script averages the atoms' charges, and gives any maximum of the density on a bond between two like atoms of a non-metal or metalloid to those atoms.", "The remaining notes are on the crystal's structure and ground state.", "In our tests on oxides, the gap in r²SCAN with a U missed measured ones by 0.5 eV on average, and was about as often too wide as too narrow.", "r²SCAN+U can choose the wrong magnetic order, or give one to a crystal that really has none.", "With a U, an order of the d orbitals can distort a crystal far more than it really does."], "caution": "The crystal's structure or ground state is in some doubt; see the notes after the results.", "structure": {"cell": {"a": 8.432, "b": 8.471, "c": 8.476, "alpha": 61.53, "beta": 61.77, "gamma": 61.84}, "sites": [["Mn", "1a", 0, 0, 0], ["Ti", "1a", 0.1437, 0.1498, 0.1458], ["Ti", "1a", 0.2875, 0.2942, 0.2891], ["Ti", "1a", 0.4992, 0.5031, 0.5007], ["Ti", "1a", 0.6453, 0.6511, 0.6465], ["Ti", "1a", 0.7903, 0.7955, 0.7912], ["P", "1a", 0.1001, 0.6939, 0.3986], ["P", "1a", 0.1966, 0.6033, 0.8949], ["P", "1a", 0.3967, 0.1041, 0.6922], ["P", "1a", 0.5967, 0.8992, 0.195], ["P", "1a", 0.6914, 0.4024, 0.1026], ["P", "1a", 0.8945, 0.2003, 0.5991], ["O", "1a", 0.0319, 0.6636, 0.8245], ["O", "1a", 0.0495, 0.205, 0.4013], ["O", "1a", 0.106, 0.8878, 0.2471], ["O", "1a", 0.1309, 0.543, 0.3298], ["O", "1a", 0.18, 0.7478, 0.9589], ["O", "1a", 0.1968, 0.4067, 0.0515], ["O", "1a", 0.2474, 0.1048, 0.8875], ["O", "1a", 0.2545, 0.6259, 0.4847], ["O", "1a", 0.3278, 0.1372, 0.5399], ["O", "1a", 0.3934, 0.5714, 0.7372], ["O", "1a", 0.3986, 0.0553, 0.1966], ["O", "1a", 0.4814, 0.259, 0.6268], ["O", "1a", 0.5411, 0.3314, 0.1337], ["O", "1a", 0.553, 0.9065, 0.7154], ["O", "1a", 0.5641, 0.7417, 0.3909], ["O", "1a", 0.6243, 0.4859, 0.2573], ["O", "1a", 0.6551, 0.831, 0.0306], ["O", "1a", 0.7172, 0.5574, 0.905], ["O", "1a", 0.7371, 0.3973, 0.5678], ["O", "1a", 0.7425, 0.9644, 0.1765], ["O", "1a", 0.8244, 0.0367, 0.6554], ["O", "1a", 0.8877, 0.2528, 0.1081], ["O", "1a", 0.9019, 0.7182, 0.5542], ["O", "1a", 0.959, 0.179, 0.746]], "relaxed_in": "r²SCAN+U (U = 1.7 eV on Mn and 1.4 eV on Ti)", "starting_structure": "a calculated one from the Materials Project"}, "values": {"mean_charges_e": {"Mn": 1.62, "Ti": 2.21, "P": 3.9, "O": -1.5}, "charges_of_unlike_sites_e": {"Ti1": 2.17, "Ti2": 2.17, "Ti3": 2.46, "Ti4": 1.81, "Ti5": 2.43, "O1": -1.45, "O2": -1.52, "O3": -1.53, "O4": -1.51, "O5": -1.55, "O6": -1.52, "O7": -1.53, "O8": -1.45, "O9": -1.51, "O10": -1.51, "O11": -1.52, "O12": -1.45, "O13": -1.51, "O14": -1.51, "O15": -1.51, "O16": -1.45, "O17": -1.45, "O18": -1.51, "O19": -1.51, "O20": -1.55, "O21": -1.45, "O22": -1.52, "O23": -1.52, "O24": -1.55}, "mean_basin_volumes_Å3": {"Mn": 10.0, "Ti": 8.5, "P": 2.8, "O": 15.4}}, "ground_state": {"method": "r²SCAN+U", "program": "our DFT code", "energy_above_hull_meV_per_atom": 56, "magnetic_order": "antiferromagnetic"}, "notes_on_the_results": {"notes": ["The remaining notes are on the crystal's structure and ground state.", "The crystal's structure is within 0.1 Å of space group R3.", "The crystal's relaxation began in space group R3 with 36 atoms in the primitive cell, and didn't keep that symmetry."]}, "run_times": {"this_property": ["Our DFT code, r²SCAN+U single point with Bader charges (72 atoms, 60 k-points, spin-polarised): 18 min on 16 vCPUs (AMD EPYC)."]}}